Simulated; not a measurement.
{"fragment": "Al(CH3)2BrCl", "formula": "AlC2H6BrCl", "face": "Al₃Ti(110)", "about": "Part of a network of reactions for the thermal atomic layer deposition of Al3Ti on itself. The slab was cut from the crystal at rev-vdW-DF2's lattice (a = 3.833, c = 8.610 Å), and is 8.1 Å thick, with its lowest 57% of atoms held and Al outermost. In rev-vdW-DF2 it had the lowest surface energy of 23 endings of 9 low-index faces that aren't polar, each in its smallest cell, at chemical potentials midway between those of the film's equilibria with its two neighbouring solids. In rev-vdW-DF2's tests of this slab with Cl, CO and an adatom, a finer k-mesh than the energies' moved an energy of adsorption by up to 0.03 eV (1.9%), a wider cell (where the site was the same) by 0.007 eV (0.5%), and more held layers by 0.07 eV (4.5%), where the percentages are of those energies' mean size.", "method": "Plane-wave PAW DFT. rev-vdW-DF2 made the structures and vibrations, from starts that learned potentials proposed, and r²SCAN+rVV10, optB88-vdW and RPBE are single points on those structures. optB88-vdW is close kin to rev-vdW-DF2, so their agreement shows little, and RPBE has no dispersion, so it binds large fragments too weakly. A star marks what is adsorbed. Each fragment is alone in its cell on a clean face, where a film that grows is crowded and rough. Energies are electronic, with no zero-point energy unless they say so. The slab is Al66Ti18, with its lowest 48 atoms held, in a cell of 1.40 nm² by 27.5 Å, with a dipole correction. Its k-mesh is 2×2 shifted for structures and 3×3 shifted for energies, which are extrapolated from a Gaussian smearing of 0.2 eV. Each energy had a search for lower electronic states. rev-vdW-DF2's also tested for a magnet, and the other methods have spin only where it found one. Free molecules and solids were relaxed in rev-vdW-DF2 too, in cells and meshes of their own, and each method has one cutoff for them and the slab. Atoms count as bonded within 1.22 times the sum of their covalent radii plus 0.1 Å, and hollows of different stacking aren't told apart. Wavenumbers are with the slab held still, so by the reduced mass the stretch of a bond to one of its atoms is too low, by up to about half where that atom is much the lighter.", "search": "The learned potential PET-MAD relaxed 112 starts, which were made by docking it at random sites. It then tried 96 changes to the lowest. Another learned potential relaxed 144 more starts. DFT relaxed 5 of the proposed structures.", "known_errors": ["Against 9 binding energies of H, O and small molecules on Ru, Rh and Ir, derived from measurements, the mean absolute error was 0.33 eV (29% of the mean size) in rev-vdW-DF2, 0.49 (43%) in r²SCAN+rVV10, 0.33 (29%) in optB88-vdW and 0.29 (25%) in RPBE. In rev-vdW-DF2, all of them were too strong. RPBE's error is mostly that of NH₃ and two alkanes, which it binds too weakly or not at all. In rev-vdW-DF2, 7 differences between them of over 0.2 eV (0.61 on average) were 25% off, and 100% had the right sign. So rev-vdW-DF2 missed our pass mark (0.2 eV and 25%, with differences under 50% off and 85% right in sign). Trends between faces are barely tested. No measured case had a halogen, a precursor or a large ligand, or was on Mo or a compound.", "In all 26 whole reactions that were checked against tabulated enthalpies (of metal halides, carbonyls and RuO₄), all four methods put the way from the gaseous precursor to the film too far uphill, by a mean 1.6 to 1.9 eV a molecule (47% to 57% of the mean size). Their spread doesn't show this error, and how it's shared among the steps is unknown.", "A random 75 early fragments were searched again, about three times as hard and from another seed. In rev-vdW-DF2 that found a state over 0.1 eV lower (3% of a mean formation energy) in 6 of them, by at most 0.8 eV. The larger ones among them had had about 50 to 65 starts on PET-MAD, where later ones have 112."], "first_starts_that_became_something_else_on_PET-MAD": {"Al(CH3)2Cl* + Br*": 27, "Al(CH3)2Br* + Cl*": 16, "Al(CH3)Br* + CH3* + Cl*": 5, "Al(CH3)Cl* + CH3* + Br*": 4, "others": 3}, "formation_energy_eV": {"reaction": "Al(solid) + HBr(g) + 2 CH4(g) + HCl(g) → Al(CH3)2BrCl* + 2 H2(g)", "rev-vdW-DF2": -2.49, "r²SCAN+rVV10": -2.5, "optB88-vdW": -2.89, "RPBE": -1.43, "range": "1.46 eV, 63% of their mean size (0.40 eV without RPBE)", "signs": "agree"}, "in_rev-vdW-DF2": {"bonded": "Br to 1 Al; Cl to 1 Al", "bonds_to_the_slab_Å": {"Br2–Al(s)": [2.59], "Cl11–Al(s)": [2.42]}, "own_bonds_Å": {"Al1–Br2": 2.49, "Al1–C3": 1.96, "Al1–C7": 1.95, "Al1–Cl11": 2.32}, "bader_charge_e": -0.9, "bader_charges_e": {"Al1": 2.27, "Br2": -0.82, "C3": -0.72, "C7": -0.71, "Cl11": -0.88}, "work_function_eV": {"clean": 4.3, "with_it": 4.55}, "largest_move_of_a_slab_atom_Å": 0.15, "poses_and_their_eV_above_it_on_the_structures_mesh": [["Br to 1 Al; Cl to 1 Al", 0.0], ["Br to 1 Al; Cl to 1 Al", 0.03], ["Al to 4 Al and 1 Ti; Br to 2 Al; Cl to 2 Al", 0.29]], "structure_Å": "Al1 0.00 0.00 3.67; Br2 1.06 -2.04 2.70; C3 -1.91 -0.02 3.22; H4 -2.42 -0.85 3.75; H5 -2.39 0.92 3.53; H6 -2.09 -0.15 2.14; C7 0.76 0.10 5.47; H8 0.43 -0.75 6.08; H9 1.86 0.10 5.45; H10 0.43 1.02 5.98; Cl11 1.02 1.76 2.55; Al(s) 0.80 -2.26 0.13; Al(s) 0.79 1.94 0.14"}, "run_times": ["a search for a fragment's poses with the learned potential PET-MAD (95 atoms): 615 s on 16 vCPUs (Intel Xeon).", "relaxations with a learned potential, and not DFT (95 atoms): 28 s on one shared H100.", "rev-vdW-DF2 relaxation of a slab, 6 runs (84 to 95 atoms): 22 to 285 s each on 16 vCPUs (AMD EPYC, Intel Xeon).", "rev-vdW-DF2 single point on a slab, with a search for lower electronic states, 3 runs (84 to 95 atoms): 15 to 488 s each on 16 vCPUs (AMD EPYC).", "r²SCAN+rVV10 single point on a slab, with a search for lower electronic states, 2 runs (84 to 95 atoms): 85 to 106 s each on 16 vCPUs (AMD EPYC).", "optB88-vdW single point on a slab, with a search for lower electronic states, 2 runs (84 to 95 atoms): 29 to 38 s each on 16 vCPUs (AMD EPYC).", "RPBE single point on a slab, with a search for lower electronic states, 2 runs (84 to 95 atoms): 21 to 30 s each on 16 vCPUs (AMD EPYC).", "rev-vdW-DF2 force constants of an adsorbate by finite differences in the DFT code, 2 runs (95 atoms): 462 to 490 s each on 16 vCPUs (AMD EPYC)."]}